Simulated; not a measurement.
{"formula": "BaCuHgF6", "space_group": "C2", "property": "relaxed structure and formation energy", "method": {"name": "r²SCAN+U (U = 3 eV on Cu)", "program": "dft", "known_error": "On oxides, oxysalts and halides of mono- and divalent Cu in our tests, each left out of the fit of its elements' energies, it missed measured formation enthalpies by 0.02 eV per atom on average. Its competing phases and elements may have used any of our builds. Put on one zero, their energies agreed within 0.13 meV per atom in nine of ten, but about one magnetic run in fifty ended in another state."}, "notes": ["The values with spin–orbit coupling rest on a further run, with no atom moved and the spins started along c. All the others leave it out.", "The hull is built from a list of measured and predicted phases of these elements, in the same method. Most of those were relaxed by a learned potential and then loosely by DFT, which in a few left the potential's cell as it was.", "The energies of the metals with a U, and of O₂, F₂ and Cl₂, each have a shift that is fitted to measured formation enthalpies.", "A label such as F1 counts that element's sites, in the structure's order.", "The formation energy is relative to bcc Ba, Cu's fitted energy, solid Hg and F₂'s fitted energy.", "Our list of phases has no other structure of this formula, so none was compared.", "In our tests on five chlorides and bromides, the gap in r²SCAN with a U was up to 1.5 eV too narrow. We have tested no fluoride, whose gap may be several eV too narrow.", "r²SCAN+U can choose the wrong magnetic order, or give one to a crystal that really has none."], "caution": "Some of these results are doubtful; see the notes after them.", "values": {"formation_energy_eV_per_atom": -2.527, "energy_above_hull_meV_per_atom": 62, "band_gap_eV": 3.6, "gap_is_direct": false, "least_direct_gap_eV": 3.65, "density_g_per_cm3": 5.63, "volume_Å3_per_atom": 16.88, "magnetic_order": "ferromagnetic", "kind_of_order_is_decided_in_this_method": false, "net_moment_μB_per_formula_unit": 1.0, "formation_energy_with_spin_orbit_eV_per_atom": -2.522, "band_gap_with_spin_orbit_eV": 3.56, "dimensions_of_bonding": 3, "is_polar": true, "nearest_neighbours_Å": {"Cu–F": 1.89, "Hg–F": 2.19, "Ba–F": 2.57}, "neighbours": {"Ba": "8 F at 2.57 to 3.07 Å", "Cu": "6 F (2 at 1.89, 2 at 1.90 and 2 at 2.51 Å)", "Hg": "6 F (2 at 2.19, 2 at 2.36 and 2 at 2.39 Å)", "F1": "1 Cu at 1.89 Å, 1 Hg at 2.39 Å and 1 Ba at 2.62 Å", "F2": "1 Cu at 1.90 Å, 1 Hg at 2.36 Å and 1 Ba at 2.57 Å", "F3": "1 Hg at 2.19 Å, 1 Cu at 2.51 Å and 2 Ba at 2.78 and 3.07 Å"}, "shortest_distances_of_other_pairs_Å": {"Cu–Hg": 3.19, "Ba–Cu": 3.9}, "lowest_mixture_of_other_formulas": [{"formula": "BaCuF4", "space_group": "Cmc2_1", "share_of_atoms": 0.667, "formation_energy_eV_per_atom": -3.07, "structure_is_from": "the Materials Project"}, {"formula": "HgF2", "space_group": "Fm-3m", "share_of_atoms": 0.333, "formation_energy_eV_per_atom": -1.628, "structure_is_from": "the Materials Project"}], "energy_above_that_mixture_meV_per_atom": 62}, "structure": {"cell": {"a": 6.017, "b": 8.762, "c": 5.804, "beta": 96.8}, "sites": [["Ba", "2a", 0, 0, 0], ["Cu", "2b", 0, 0.298, 0.5], ["Hg", "2b", 0, 0.6754, 0.5], ["F", "4c", 0.1677, 0.4498, 0.6746], ["F", "4c", 0.1695, 0.1472, 0.6789], ["F", "4c", 0.2236, 0.7712, 0.7881]], "relaxed_in": "r²SCAN+U (U = 3 eV on Cu)", "before_relaxation": {"source": "a calculated one from the Alexandria database", "space_group": "C2", "cell": {"a": 6.128, "b": 9.227, "c": 5.742, "beta": 95.39}, "sites": [["Ba", "2a", 0, 0, 0], ["Cu", "2b", 0, 0.3103, 0.5], ["Hg", "2b", 0, 0.6722, 0.5], ["F", "4c", 0.1573, 0.4584, 0.6832], ["F", "4c", 0.1608, 0.1643, 0.684], ["F", "4c", 0.2054, 0.7869, 0.7826]]}}, "notes_on_the_results": {"notes": ["DFT reaches this structure both by itself and after a learned potential has taken the relaxation's first steps. No distortion of lower symmetry was looked for, except any that an order of spins or orbitals brings, so the crystal may be unstable against one.", "Another state ties with parallel spins, which are shown by convention.", "The lowest orders that were compared lie within 1 meV per magnetic atom of each other, so in this method the crystal would order only below about 10 K, if at all, unless other pairs of spins couple more strongly.", "Through its 8 F, Ba shares edges with 2 Cu and 2 Hg, and corners with 4 Ba, 4 Cu and 4 Hg. Through its 6 F, Cu shares edges with 2 Ba and 3 Hg, and corners with 4 Ba. Through its 6 F, Hg shares edges with 2 Ba and 3 Cu, and corners with 4 Ba.", "The magnetic order is undecided, since the lowest states are too close to rank with confidence.", "Occupations of the d shells' natural orbitals, out of 1 for each spin, with U = 3 eV on Cu: Cu, majority 1.00 × 2, 0.99 × 3 and minority 1.00 × 2, 0.99, 0.98, 0.23.", "The electrons with a U may settle in several states, and this is the lowest that a search found in this cell.", "The band gap is indirect, from the zone-boundary point k = (0, 1, 0) to Γ. Both edges of the gap belong to the majority spin. The least direct gap within one spin lies at Γ. Here k is in the reciprocal axes of the conventional cell."]}, "run_times": {"relaxation_and_ground_state": ["The learned potential PET-MAD, first guess at the structure, which DFT may not use (9 atoms): 18 s on 4 vCPUs (AMD EPYC).", "r²SCAN+U single point, 12 runs: from 15 s (9 atoms, 60 k-points, light settings) to 41 s (18 atoms, 32 k-points, spin-polarised, light settings) on 4 vCPUs (Intel Xeon), summing to 5.1 min.", "r²SCAN+U single point, 4 runs (spin-polarised): from 7 s (18 atoms, 32 k-points, light settings) to 44 s (18 atoms, 147 k-points) on 16 vCPUs, summing to 99 s.", "r²SCAN+U search for the lowest filling of the orbitals, 3 runs (9 atoms, spin-polarised, light settings): from 14 s to 24 s (both of those: 3×3×3 k-mesh) on 4 vCPUs (Intel Xeon), summing to 58 s.", "r²SCAN+U relaxation (9 atoms, 63 k-points, spin-polarised, 8 steps): 14 s on 16 vCPUs (Intel Xeon).", "r²SCAN+U relaxation (9 atoms, 45 k-points, spin-polarised, 8 steps): 61 s on 4 vCPUs (Intel Xeon).", "r²SCAN+U single point with band energies, 2 runs (9 atoms, 294 k-points, spin-polarised): 10 s (bands at 20 k-points) and 35 s (bands at 120 k-points) on 16 vCPUs.", "r²SCAN+U single point with band energies (9 atoms, 45 k-points, bands at 17 k-points, spin-polarised): 22 s on 4 vCPUs (Intel Xeon).", "r²SCAN+U+SOC single point with band energies (9 atoms, 45 k-points, bands at 17 k-points): 8 s on 16 vCPUs (AMD EPYC).", "Together these used 75 vCPU-minutes."]}}